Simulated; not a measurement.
{"formula": "Bi5V2O12", "space_group": "C2", "property": "electric field gradients and quadrupole couplings", "method": {"name": "r²SCAN+U (U = 1 eV on V)", "program": "dft", "known_error": "In our tests on 74 crystals, none a known magnet or with a U, 83 quadrupole couplings lay typically 10% from the measured ones, but small ones can be far off, and in four salts with nearly degenerate d orbitals Fe's Mössbauer splittings were mostly 1.6 to 3 times too large."}, "notes": ["The gradients are for atoms at rest. Vzz is the tensor's principal value of largest size. A coupling is the size of eQVzz/h, for the isotope's tabulated quadrupole moment Q (Stone, IAEA, INDC(NDS)-0833, 2021, and for Bi arXiv:2503.19488). A site's number counts its element's sites in the structure's order. The gradients are calculated with harder PAW data than usual, which can change the gradients at elements other than Bi by about a tenth.", "Spin–orbit coupling is left out, which can move the gradients at and beside Bi. In our tests it moved some heavy elements' by next to nothing, and Bi's in Bi₂Se₃ by over half.", "The gradients are those of the magnetic state, whose order, uneven filling of the orbitals or slight distortion can give a site a gradient or an asymmetry that the structure's symmetry forbids. Where it makes a site's atoms differ, the largest is given. An NQR line leaves out the hyperfine field of that order, which would split it.", "The remaining notes are on the crystal's structure and ground state.", "r²SCAN+U can choose the wrong magnetic order, or give one to a crystal that really has none.", "A U can give moments to a compound with one d electron that really has none, as it does the metal SrVO₃, and VO₂, whose ions really pair.", "With a U, an order of the d orbitals can distort a crystal far more than it really does."], "caution": "The crystal's structure or ground state is in some doubt; see the notes after the results.", "structure": {"cell": {"a": 12.527, "b": 6.048, "c": 7.433, "beta": 107.02}, "sites": [["Bi", "2a", 0, 0, 0], ["Bi", "4c", 0.1853, 0.4959, 0.8571], ["Bi", "4c", 0.1881, 0.4968, 0.33], ["V", "2b", 0, 0.2025, 0.5], ["V", "2b", 0, 0.7362, 0.5], ["O", "4c", 0.0006, 0.0115, 0.6774], ["O", "4c", 0.0015, 0.4975, 0.3229], ["O", "4c", 0.1473, 0.259, 0.0756], ["O", "4c", 0.1497, 0.2609, 0.574], ["O", "4c", 0.1513, 0.7445, 0.0753], ["O", "4c", 0.1517, 0.7477, 0.5772]], "relaxed_in": "r²SCAN+U (U = 1 eV on V)", "starting_structure": "a calculated one from the Alexandria database"}, "values": {"sites": {"Bi1": {"Vzz_1e21_V_per_m2": 26.2, "asymmetry": 0.54, "Vzz_axis": "along c (towards a neighbouring O)", "isotope": "209Bi", "quadrupole_coupling_size_MHz": 268, "highest_NQR_line_MHz": 43.6}, "Bi2": {"Vzz_1e21_V_per_m2": -8.45, "asymmetry": 0.26, "Vzz_axis": "at 42° to its shortest bond (to O)", "isotope": "209Bi", "quadrupole_coupling_size_MHz": 86.2, "highest_NQR_line_MHz": 14.3}, "Bi3": {"Vzz_1e21_V_per_m2": -10.4, "asymmetry": 0.56, "Vzz_axis": "at 35° to its shortest bond (to O)", "isotope": "209Bi", "quadrupole_coupling_size_MHz": 106, "highest_NQR_line_MHz": 17.2}, "V1": {"Vzz_1e21_V_per_m2": -8.62, "asymmetry": 0.01, "isotope": "51V", "quadrupole_coupling_size_MHz": 10.8, "highest_NQR_line_MHz": 2.32}, "V2": {"Vzz_1e21_V_per_m2": -4.15, "asymmetry": 0.18, "isotope": "51V", "quadrupole_coupling_size_MHz": 5.22, "highest_NQR_line_MHz": 1.12}, "O1": {"Vzz_1e21_V_per_m2": -5.34, "asymmetry": 0.27, "isotope": "17O", "quadrupole_coupling_size_MHz": 3.3, "highest_NQR_line_MHz": 0.978}, "O2": {"Vzz_1e21_V_per_m2": -2.83, "asymmetry": 0.72, "isotope": "17O", "quadrupole_coupling_size_MHz": 1.75, "highest_NQR_line_MHz": 0.486}, "O3": {"Vzz_1e21_V_per_m2": -3.75, "asymmetry": 0.32, "isotope": "17O", "quadrupole_coupling_size_MHz": 2.32, "highest_NQR_line_MHz": 0.682}, "O4": {"Vzz_1e21_V_per_m2": -3.12, "asymmetry": 0.54, "isotope": "17O", "quadrupole_coupling_size_MHz": 1.93, "highest_NQR_line_MHz": 0.551}, "O5": {"Vzz_1e21_V_per_m2": -2.58, "asymmetry": 0.49, "isotope": "17O", "quadrupole_coupling_size_MHz": 1.6, "highest_NQR_line_MHz": 0.459}, "O6": {"Vzz_1e21_V_per_m2": 1.73, "asymmetry": 0.52, "isotope": "17O", "quadrupole_coupling_size_MHz": 1.07, "highest_NQR_line_MHz": 0.307}}}, "ground_state": {"method": "r²SCAN+U", "program": "dft", "energy_above_hull_meV_per_atom": 79, "magnetic_order": "antiferromagnetic"}, "notes_on_the_results": {"notes": ["By Löwdin's projections, Bi1's p orbital along the axis of Vzz holds 0.47 electrons, and the two across it 0.54 each on average; Bi2's p orbital along the axis of Vzz holds 0.54 electrons, and the two across it 0.53 each on average; Bi3's p orbital along the axis of Vzz holds 0.53 electrons, and the two across it 0.51 each on average. These counts move charge from anions to cations, so they compare only between sites with like neighbours, and to about 0.03 electron. In our tests an imbalance of under 0.2 electron followed the gradient poorly.", "The remaining notes are on the crystal's structure and ground state.", "The crystal's relaxation began in space group C2/m with 19 atoms in the primitive cell, and didn't keep that symmetry.", "The electrons with a U may settle in several states, and this is the lowest that a search found in this cell."]}, "run_times": {"this_property": ["r²SCAN+U single point with electric field gradients (38 atoms, 72 k-points, spin-polarised, 800 eV cutoff): 4.5 min on 16 vCPUs (AMD EPYC).", "r²SCAN+U single point (38 atoms, 72 k-points, spin-polarised): 1.8 min on 16 vCPUs (AMD EPYC).", "Together these used 1.7 vCPU-hours."]}}